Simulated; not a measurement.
{"title": "Selective deposition: binding and first reactions of SiMe₃(NMe₂) [(dimethylamino)trimethylsilane] on bare Co(0001)", "notation": "A star marks what is bound to the surface. Me is methyl and NMe₂ is dimethylamido.", "series": [{"series": "Selective deposition: SiMe₃(NMe₂) [(dimethylamino)trimethylsilane] on each surface", "what_changes": "the surface"}, {"series": "Selective deposition: each inhibitor on bare Co(0001)", "what_changes": "the inhibitor"}], "method": {"slab": "The slab was cut from the bulk crystal, with 4 atomic layers. The lowest 2 are held at the bulk's places. For this record DFT relaxed all but the 32 held atoms of the slab's 64 (Co₆₄), in a periodic cell of 9.85 by 9.85 Å at 120° (0.84 nm²) that is 27.5 Å high.", "dft": "Plane-wave PAW DFT in our DFT code, with a cutoff of 510 eV (around which the plane waves fade out), a 3×3 mesh of k-points shifted from Γ by 0.5 and 0.5 of a step, Gaussian smearing of 0.2 eV and a dipole correction. Each gas is one molecule in a box, at the same cutoff. Structures were converged on r²SCAN+rVV10's own forces, to 0.03 eV/Å unless a doubt says otherwise, by our optimiser, in which a learned potential only chooses the next point. Each energy is then a single point with a search for lower electronic states, magnetic ones included. That search keeps the slab's magnetic order.", "search_for_poses": "Poses of the whole molecule were proposed by the learned potential PET-MAD-S 1.6.0, the learned potential PET-OMat-S 1.0.0 and another learned potential, from 320 starts and by brief heating. DFT relaxed 7 of the lowest. The bound state is the lowest that stayed whole, of those and of the reactions' own starts, and a lower one may exist.", "search_for_reactions": "The sorts of reaction were chosen by rule, from the molecule's groups and the face's sites. Each was searched with the potential PET-OMat (PET-OMat-S 1.0, learned from PBE with spin), with D3(BJ) added, from many docked starts at a few sites of each kind and from the lowest poses, by climbing from half-made bonds and by driving them. DFT followed the likeliest paths of the likeliest sorts, going by their tops and by how firmly their products are held. A product is its own path's, where one was joined, and a lower one may lie at another site. A saddle has a negative curvature in DFT, and was followed down on both sides. No barrier was searched for between the gas, the bound state and a path's own start. A lower path, or another reaction altogether, may exist.", "warnings": "The optimiser's points go through the program's interface for dynamics, which can warn of a trajectory's energy whenever the search jumps to an unrelated structure. A real change of electronic state at a given structure shows against its single point, and is then listed as a doubt.", "states": "All of these are r²SCAN+rVV10's, unless a key names another method. An atom's number is its place in the cell, and a bonded neighbour is any atom within about 1.3 times the sum of the covalent radii, which at a saddle can be a mere contact. Energies count from the surface before the step, with any arriving gas far away. An imaginary wavenumber is from DFT's curvature along a direction that the optimiser's model gave, so its size is a lower limit. Atoms' moments are Hirshfeld's. Where a molecule has no bound empty level, its LUMO is a state of its box. A d band's centre is taken from 10 eV below the Fermi level to 5 eV above. The dipole is the whole cell's, and is positive where its positive end is on top. Lists of vibrations hold the other atoms still, and so can give a smaller imaginary one. Positions are those of the molecule and the atoms that hold it, with the vacuum along +z."}, "known_errors": ["This method's transition states missed our check against measurements: r²SCAN+rVV10 put 18 of 19, mostly of small molecules on silicon and metals, lower against the gas than experiments do, and was off by 0.38 eV on average (76% of their mean size, or 3.7 decades in a rate at 250 °C), and rev-vdW-DF2 by 0.30 eV (59%). A second check judged r²SCAN+rVV10's mean errors by pass marks that we fixed beforehand. Its measurements are mostly of small molecules, and its desorptions mostly of weakly bound ones, near 200 K. The 55 free-energy barriers to desorption from metals were 22% off, mostly too high, which passes, but is no better than guessing one value for all (rev-vdW-DF2 was 30% off, mostly too low, and misses). Without Au and Ag r²SCAN+rVV10's error is 32%, which would miss. The 31 on bare oxides and graphite were 18% off, which passes (rev-vdW-DF2 was 29% off, and misses). The 20 prefactors of desorption were 1.5 decades off, mostly too high, which only just passes, but is no better than guessing one value for all. The 16 free-energy barriers to a first reaction on metals were 26% off, mostly too low, which misses (rev-vdW-DF2 was 26% off, mostly too low, and misses). The 14 free-energy barriers to a layer's decomposition on metals were 51% off, mostly too high, which misses, and is no better than guessing one value for all (rev-vdW-DF2 was 50% off, and misses). The worst was four times too high, in a perfect layer that left its fragments no free site, and 3 more layers gave no value. The 10 chances that a precursor reacts at a collision were 4.2 decades off, too high in 8, which misses, and is no better than guessing one value for all (rev-vdW-DF2 was 4.0 decades off, too high in 8, and misses). About half of those references are our estimates from the dose that saturates a face, whereas the calculation is for its best site. The 12 chances that H₂ or CH₄ reacts at a collision with a metal were 1.6 decades off, too high in 12, which passes (rev-vdW-DF2 was 1.0 decades off, too high in 10, and passes). The 43 full layers' densities were 27% off, which misses. On metals the outcome was right for 42 of 43 molecules that react on heating, and 18 of 27 that leave whole, which misses. Another 5 of its slowest cases hadn't ended. No rate was checked for a precursor of Mo, Ru or Hf, on a native oxide, or for any precursor on a layer.", "In r²SCAN+rVV10, 39 bound states moved by 0.02 eV on average (1% of the binding), and by 0.2 eV at most. The tops of 34 fastest reactions moved by 0.11 eV (11% of the barrier): four were lower by 0.1 to 0.5 eV, and three were higher, the worst by 0.8 and 1.2 eV. Once a slower reaction's top fell by 0.5 eV, which made it the fastest. Both searches share their potentials and their rules for sites, so they can miss the same path.", "Four cases with cobalt's spin, three of them on its oxide, were repeated in VASP as r²SCAN+rVV10 single points. Of their 14 energies, 12 agree within 0.03 eV (by 1% of their mean size, on average). The other two are 0.4 and 1.1 eV higher in VASP (32% and 24%), which kept another spin in the first, and probably another electronic state in the second. Two repeats on the metal didn't finish.", "Outside the rates, energies are electronic ones, extrapolated to no smearing, with no zero-point, thermal or entropy terms and no spin–orbit coupling. They hold for this slab and coverage, and the slab's size wasn't varied for this case.", "The face is one ideal slab, without steps, defects or impurities other than any that its description names, and it carries one such molecule in each cell.", "These are calculated steps on ideal slabs, and no forecast of whether or where a film grows, even where the methods agree. A rule that we built on such steps called 22 of 50 published cases of selective deposition rightly (44%), where always saying “no selectivity” gets 25."], "binding": {"value": {"quantity": "adsorption energy, which is negative where it binds. With its sign turned it's the barrier to desorption, if none lies in the way of adsorption", "eV": {"r²SCAN+rVV10": -1.08, "optB88-vdW": -0.97, "rev-vdW-DF2": -0.84, "RPBE": 0.67}}, "relaxed_poses_above_the_lowest_in_r²SCAN+rVV10_eV": "0.00, 0.00, 0.00, 0.00, 0.00, 0.00, 0.00. These are the relaxations' own energies, before any search for a lower magnetic state.", "held_by": "1 bond between its N and the face's Co", "shortest_distances_Å": {"its N to the face's Co": 2.25}, "its_most_stretched_bond": "Si–N, by 5%", "states": {"the surface alone": {"bonded_neighbours_Å": {"Co49": "9 Co at 2.39 to 2.46", "Co54": "9 Co at 2.39 to 2.46"}, "bader_charges_e": {"Co49": -0.02, "Co54": -0.02}, "moments_muB": {"cell": 114.57, "Co49": 1.8, "Co54": 1.8}, "work_function_eV": 5.11, "d_band_centres_from_the_fermi_level_eV": {"Co49": -1.72, "Co54": -1.72}, "cell's_moment_by_method_muB": {"r²SCAN+rVV10": 114.6, "rev-vdW-DF2": 106.6, "optB88-vdW": 106.2, "RPBE": 107.5}, "dipole_e_Å": 0.02}, "the free molecule": {"bonded_neighbours_Å": {"Si65": "N79 1.73, C66 1.87, C70 1.87, C74 1.88", "N79": "C78 1.45, C80 1.45, Si65 1.73", "H82": "C78 1.10"}, "bader_charges_e": {"Si65": 3.02, "N79": -1.51, "H82": -0.01}, "homo_lumo_gap_eV": {"r²SCAN+rVV10": 4.76}}, "the bound molecule": {"bonded_neighbours_Å": {"Co49": "N79 2.25, 9 Co at 2.49 to 2.61", "Co54": "9 Co at 2.36 to 2.50", "Si65": "N79 1.81, C66 1.86, C70 1.86, C74 1.88", "N79": "C80 1.48, C78 1.48, Si65 1.81, Co49 2.25", "H82": "C78 1.10"}, "bader_charges_e": {"Co49": 0.16, "Co54": -0.01, "Si65": 2.98, "N79": -1.42, "H82": 0.0, "sum over the atoms from the gas": -0.02}, "moments_muB": {"cell": 114.69, "Co49": 1.82, "Co54": 1.8, "Si65": -0.01, "N79": 0.01, "H82": -0.01}, "work_function_eV": 3.56, "dipole_e_Å": 0.74}}, "vibrations": {"method": "r²SCAN+rVV10, harmonic, with imaginary wavenumbers written as negative", "moving_atoms": "C5H15NSi", "zero_point_energy_less_the_reactants_eV": 0.01, "wavenumbers_per_cm": [3108, 3093, 3092, 3089, 3082, 3075, 3051, 3036, 3019, 2991, 2987, 2956, 2934, 2930, 2920, 1496, 1484, 1467, 1455, 1452, 1445, 1440, 1432, 1429, 1415, 1411, 1408, 1276, 1269, 1264, 1230, 1161, 1118, 1096, 1027, 907, 848, 844, 831, 761, 754, 694, 684, 670, 657, 582, 439, 362, 340, 323, 320, 259, 242, 238, 213, 202, 183, 169, 164, 129, 96, 82, 71, 50, 41, 29]}, "positions_Å": "Co49 -3.70 9.25 12.31; Co54 -2.46 11.40 11.97; Si65 -4.77 8.73 15.55; C66 -6.39 9.54 15.13; H67 -6.86 9.10 14.23; H68 -7.09 9.37 15.96; H69 -6.32 10.62 14.97; C70 -4.84 6.88 15.40; H71 -5.78 6.52 15.82; H72 -4.02 6.39 15.94; H73 -4.80 6.52 14.36; C74 -4.43 9.14 17.35; H75 -3.44 8.83 17.69; H76 -5.16 8.61 17.97; H77 -4.54 10.21 17.57; C78 -3.19 10.80 14.90; N79 -3.41 9.38 14.55; C80 -2.17 8.65 14.88; H81 -4.08 11.40 14.69; H82 -2.36 11.21 14.30; H83 -2.91 10.92 15.95; H84 -2.26 7.60 14.60; H85 -1.95 8.72 15.96; H86 -1.32 9.09 14.34"}, "reactions": [{"sort": "scission of one of its C–H bonds", "equation": "SiMe₃(NMe₂) → C₅H₁₄NSi* + H*, by C–H scission", "reacting_bonds": {"where_the_path's_search_began": "at a C bonded to three H and one N, over one Co atom", "bonds_to_break": ["C78–H81"], "pairs_that_the_search_drew_together": ["H81–Co52", "C78–Co52"]}, "outcome": "One saddle was found on the path. The product has a lower form, which a learned potential found and DFT relaxed, and the way to it wasn't calculated. The reaction energy is that form's.", "values": [{"quantity": "barrier, from the bound molecule to the highest saddle", "eV": {"r²SCAN+rVV10": 0.69, "optB88-vdW": 0.62, "rev-vdW-DF2": 0.56, "RPBE": 0.26}, "agreement": "The slab's 3 methods with dispersion span 0.13 eV, or 19% of r²SCAN+rVV10's value."}, {"quantity": "energy of the highest saddle, from the reactants apart", "eV": {"r²SCAN+rVV10": -0.39, "optB88-vdW": -0.35, "rev-vdW-DF2": -0.29, "RPBE": 0.93}}, {"quantity": "reaction energy with all the products on the surface, from the reactants apart", "eV": {"r²SCAN+rVV10": -1.29, "optB88-vdW": -0.95, "rev-vdW-DF2": -0.97, "RPBE": 0.77}}], "states": [{"state": "the path's start", "is": "a minimum", "energy_eV": -0.79, "lengths_Å": {"C78–H81": 1.14, "H81–Co52": 2.03, "C78–Co52": 3.13}, "bonded_neighbours_Å": {"Co52": "9 Co at 2.41 to 2.48", "C78": "H83 1.09, H82 1.09, H81 1.14, N79 1.43", "H81": "C78 1.14"}, "bader_charges_e": {"Co52": 0.0, "C78": 0.42, "H81": -0.06, "sum over the atoms from the gas": 0.05}, "moments_muB": {"cell": 114.58, "Co52": 1.77, "C78": 0.01, "H81": -0.01}, "work_function_eV": 4.09, "dipole_e_Å": 0.5}, {"state": "the saddle", "is": "a saddle", "energy_eV": -0.39, "lengths_Å": {"C78–H81": 1.79, "H81–Co52": 1.75, "C78–Co52": 2.92}, "imaginary_wavenumber_per_cm": 294, "bonded_neighbours_Å": {"Co52": "H81 1.75, 9 Co at 2.43 to 2.48", "C78": "H83 1.08, H82 1.09, N79 1.33", "H81": "Co52 1.75, Co64 1.80, Co63 1.84"}, "bader_charges_e": {"Co52": 0.03, "C78": 0.56, "H81": -0.29, "sum over the atoms from the gas": 0.09}, "moments_muB": {"cell": 114.61, "Co52": 1.69, "C78": 0.03, "H81": -0.01}, "work_function_eV": 3.11, "dipole_e_Å": 0.96, "other_bonds_since_the_reactants": "Co63–H81 and Co64–H81 formed"}, {"state": "the path's end", "is": "a minimum", "energy_eV": -1.16, "lengths_Å": {"C78–H81": 2.95, "H81–Co52": 1.72, "C78–Co52": 2.12}, "bonded_neighbours_Å": {"Co52": "H81 1.72, N79 2.10, C78 2.12, 9 Co at 2.49 to 2.70", "C78": "H83 1.10, H82 1.12, N79 1.46, Co52 2.12, Co53 2.15, Co49 2.33", "H81": "Co63 1.69, Co64 1.69, Co52 1.72"}, "bader_charges_e": {"Co52": 0.29, "C78": -0.02, "H81": -0.36, "sum over the atoms from the gas": -0.62}, "moments_muB": {"cell": 114.74, "Co52": 1.63, "C78": 0.0, "H81": -0.01}, "work_function_eV": 3.45, "dipole_e_Å": 0.79, "other_bonds_since_the_reactants": "Co49–C78, Co52–N79, Co53–C78, Co63–H81 and Co64–H81 formed"}, {"state": "the settled product", "bonded_neighbours_Å": {"Co52": "N79 2.10, C78 2.15, 9 Co at 2.47 to 2.59", "C78": "H83 1.10, H82 1.12, N79 1.46, Co53 2.15, Co52 2.15, Co49 2.25", "H81": "Co59 1.71, Co63 1.74, Co64 1.75"}, "bader_charges_e": {"Co52": 0.21, "C78": -0.04, "H81": -0.37}, "moments_muB": {"cell": 114.77, "Co52": 1.71, "C78": 0.0, "H81": 0.0}, "work_function_eV": 3.47, "dipole_e_Å": 0.78}], "vibrations_at_its_top": {"method": "r²SCAN+rVV10, harmonic, with imaginary wavenumbers written as negative", "moving_atoms": "C5H15NSi", "zero_point_energy_less_the_reactants_eV": -0.17, "wavenumbers_per_cm": [3219, 3115, 3106, 3098, 3097, 3096, 3088, 3067, 3058, 3055, 3019, 2988, 2967, 2851, 1519, 1473, 1466, 1454, 1450, 1439, 1433, 1429, 1424, 1423, 1372, 1277, 1272, 1269, 1267, 1129, 1115, 1099, 1003, 983, 858, 856, 853, 840, 768, 758, 698, 689, 675, 667, 660, 594, 402, 395, 336, 303, 233, 215, 203, 197, 181, 175, 155, 153, 126, 106, 61, 56, 37, 23, 11, -292]}, "positions_Å": {"the saddle": "Co52 -2.47 7.11 12.05; Co63 -3.70 4.98 12.01; Co64 -4.93 7.11 12.02; Si65 -4.27 4.65 16.24; C66 -5.93 5.34 15.77; H67 -6.15 6.30 16.25; H68 -6.02 5.47 14.69; H69 -6.70 4.63 16.07; C70 -4.00 2.93 15.61; H71 -4.83 2.28 15.92; H72 -3.07 2.49 15.96; H73 -3.98 2.91 14.51; C74 -3.97 4.73 18.08; H75 -2.96 4.43 18.34; H76 -4.66 4.06 18.60; H77 -4.13 5.74 18.47; C78 -3.29 6.83 14.84; N79 -3.01 5.71 15.50; C80 -1.66 5.19 15.39; H81 -3.67 6.44 13.13; H82 -2.48 7.50 14.59; H83 -4.28 7.25 14.94; H84 -1.56 4.58 14.47; H85 -1.43 4.55 16.24; H86 -0.94 6.00 15.33", "the settled product": "Co49 -3.68 9.23 12.03; Co52 -2.45 7.11 12.27; Co53 -1.23 9.26 12.03; Co59 -6.17 4.96 12.01; Co63 -3.69 4.96 12.01; Co64 -4.97 7.09 12.00; Si65 -3.41 6.82 15.61; C66 -5.08 7.60 15.36; H67 -5.58 7.35 14.42; H68 -5.72 7.24 16.17; H69 -5.05 8.69 15.44; C70 -3.47 4.96 15.65; H71 -2.47 4.52 15.69; H72 -3.97 4.54 14.77; H73 -4.02 4.64 16.54; C74 -2.77 7.45 17.26; H75 -1.89 6.91 17.61; H76 -3.55 7.33 18.01; H77 -2.52 8.51 17.21; C78 -2.35 8.66 13.76; N79 -2.22 7.33 14.35; C80 -0.85 7.06 14.82; H81 -4.95 5.65 13.00; H82 -1.49 9.31 14.04; H83 -3.26 9.18 14.11; H84 -0.71 5.99 15.00; H85 -0.62 7.62 15.73; H86 -0.11 7.37 14.06"}}, {"sort": "scission of its Si–NMe₂ bond", "equation": "SiMe₃(NMe₂) → SiMe₃* + NMe₂*", "reacting_bonds": {"where_the_product's_search_began": "over one Co atom", "bonds_to_break": ["Si65–N79"], "pairs_that_the_search_drew_together": ["Si65–Co57", "N79–Co57"]}, "outcome": "No path for this step was found, so the barrier is unknown. The search ended thus: “The search hadn't ended after 376 DFT calculations.” The product is the lowest that a separate search with the potential found, relaxed by DFT.", "doubts": ["Some of these results are doubtful; see the notes after them."], "values": [{"quantity": "reaction energy with all the products on the surface, from the reactants apart", "eV": {"r²SCAN+rVV10": -1.26, "optB88-vdW": -1.02, "rev-vdW-DF2": -0.98, "RPBE": 0.86}}], "states": [{"state": "the surface after the step", "is": "a minimum", "energy_eV": -1.26, "lengths_Å": {"Si65–N79": 5.3, "Si65–Co57": 5.35, "N79–Co57": 2.0}, "bonded_neighbours_Å": {"Co57": "N79 2.00, 9 Co at 2.44 to 2.53", "Si65": "C66 1.90, C74 1.91, C70 1.91, Co52 2.47, Co49 2.67, Co64 2.68", "N79": "C80 1.46, C78 1.47, Co62 2.00, Co57 2.00"}, "bader_charges_e": {"Co57": 0.18, "Si65": 2.06, "N79": -1.11, "sum over the atoms from the gas": -0.55}, "moments_muB": {"cell": 114.8, "Co57": 1.76, "Si65": -0.03, "N79": 0.07}, "work_function_eV": 3.95, "cell's_moment_by_method_muB": {"r²SCAN+rVV10": 114.8, "rev-vdW-DF2": 105.9, "optB88-vdW": 105.5, "RPBE": 107.0}, "dipole_e_Å": 0.56, "other_bonds_since_the_reactants": "Co49–Si65, Co52–Si65, Co62–N79 and Co64–Si65 formed"}], "notes_on_the_results": {"doubts": ["In the surface after the step the molecule comes within 2.8 Å of its periodic image, so the values are those of a crowded layer."]}}], "rates": {"about": "Rates are by transition-state theory, from each named method's energies on r²SCAN+rVV10's structures, with a value for each temperature. The spread is the range of the methods' logarithms. rev-vdW-DF2 and optB88-vdW are close kin, so their agreement shows little. Gases are ideal, with their translation, rigid rotation, symmetry number and spin. Calculated vibrations are r²SCAN+rVV10's harmonic ones, of the whole molecule and of the surface's light atoms that it engages. A small imaginary one counts as real, and any under 50 cm⁻¹ is raised to that. Estimated vibrations come from a rule of ours, which turns a gas's rigid motions into soft vibrations and is fitted to calculated ones, so their prefactors are only typical ones. On 919 calculated states, most of them outside that fit, it misses the free energy's thermal part by 12% on average (about 13-fold in a rate at 280 °C), and by far more with bulky ligands, so it's shifted to match a like calculated state where there is one. Every site is taken to cover 0.2 nm², to match the calculated one, to ignore its neighbours and to trap each molecule that strikes it while it's empty. Desorption follows from that by detailed balance. “At once” marks a constant over kT/h, about 10¹³ s⁻¹, where this theory fails and no spread is given. A reaction's rate is how fast an unreacted site is converted for good, if that were its only reaction. A product can fall back until its by-product leaves, or until a further step uses it up, which is assumed to take a second. Only the time that a site spends unreacted is counted, so a rate can exceed that step's. An H atom that splits off an arriving molecule on a metal is assumed not to return. The rate includes the wait for a molecule, so it can't exceed the collisions, and methods that all reach that limit may still differ on the barrier. Tunnelling, other conformers and a weakly bound molecule's free gliding are left out, so the spread isn't the whole error. These are single steps on an ideal face, and not rates of growth.", "celsius": [150, 250, 350, 450], "gas_pressure_Pa": 10, "log10_collisions_with_a_site_per_second": [4.4, 4.3, 4.3, 4.3], "the_whole_molecule": {"vibrations": "calculated", "entropy_of_adsorption_J_per_mol_K_at_250_C_and_1_bar": -197, "desorption": {"log10_prefactor_per_second_at_250_C": 18.4, "arrhenius_activation_energy_eV_at_250_C": {"r²SCAN+rVV10": 1.01, "rev-vdW-DF2": 0.77, "optB88-vdW": 0.9}, "log10_rate_constant_per_second": {"r²SCAN+rVV10": [6.3, 8.7, 10.2, 11.3], "rev-vdW-DF2": [9.2, 11.0, 12.2, 13.0], "optB88-vdW": [7.7, 9.8, 11.1, 12.1], "spread": [2.9, 2.3, 2.0, 1.7]}}, "log10_share_of_sites_taken_if_it_did_not_react": {"r²SCAN+rVV10": [-2.0, -4.3, -5.9, -7.1], "rev-vdW-DF2": [-4.9, -6.7, -7.9, -8.8], "optB88-vdW": [-3.3, -5.4, -6.8, -7.8], "spread": [2.9, 2.4, 2.0, 1.7]}}, "reactions": [{"equation": "SiMe₃(NMe₂) → C₅H₁₄NSi* + H*, by C–H scission", "note": "By r²SCAN+rVV10 at 150 °C its H could return within a second, so its rate holds only if that H is carried off.", "vibrations": "calculated", "over_its_transition_state_from_the_bound_molecule": {"log10_prefactor_per_second_at_250_C": 13.8, "arrhenius_activation_energy_eV_at_250_C": {"r²SCAN+rVV10": 0.56, "rev-vdW-DF2": 0.43, "optB88-vdW": 0.49}, "log10_rate_constant_per_second": {"r²SCAN+rVV10": [7.1, 8.4, 9.3, 9.9], "rev-vdW-DF2": [8.7, 9.7, 10.4, 10.9], "optB88-vdW": [8.0, 9.1, 9.9, 10.4], "spread": [1.6, 1.3, 1.1, 1.0]}}, "log10_reverse_rate_constant_per_second": {"r²SCAN+rVV10": [3.3, 5.4, 6.8, 7.9], "rev-vdW-DF2": [5.8, 7.4, 8.5, 9.3], "optB88-vdW": [6.8, 8.3, 9.2, 9.9], "spread": [3.5, 2.9, 2.4, 2.0]}, "log10_chance_that_a_colliding_molecule_reacts_before_it_leaves": {"r²SCAN+rVV10": [-0.1, -0.5, -1.0, -1.4], "rev-vdW-DF2": [-0.6, -1.3, -1.8, -2.1], "optB88-vdW": [-0.2, -0.8, -1.3, -1.7], "spread": [0.5, 0.8, 0.8, 0.7]}, "log10_rate_per_site_per_second_if_it_were_the_only_reaction": {"r²SCAN+rVV10": [4.3, 3.9, 3.3, 2.9], "rev-vdW-DF2": [3.8, 3.0, 2.5, 2.1], "optB88-vdW": [4.2, 3.6, 3.0, 2.6], "spread": [0.5, 0.9, 0.8, 0.8]}}, {"equation": "SiMe₃(NMe₂) → SiMe₃* + NMe₂*", "note": "No path was found, so it has no rate."}]}, "run_times": ["placing of the adsorbate's starts, by geometry alone: 5 s on 4 vCPUs (AMD EPYC).", "relaxations with a learned potential, and not DFT, 2 runs (86 atoms): 1 to 26 s each on one shared H100.", "anneals by molecular dynamics, and relaxations with a learned potential, and not DFT, 3 runs (86 atoms): 33 to 66 s each on one shared H100.", "search for poses with the learned potential PET-MAD-S 1.6.0 and D3 (86 atoms): 1,441 s on 16 vCPUs (AMD EPYC).", "search for poses with the learned potential PET-OMat-S 1.0.0 and D3 (86 atoms): 778 s on 16 vCPUs (AMD EPYC).", "r²SCAN+rVV10 relaxation in our DFT code, with the learned potential PET-OMat choosing the steps, 10 runs (64 to 86 atoms): 362 to 1,134 s each on 16 vCPUs (AMD EPYC).", "r²SCAN+rVV10 single point in our DFT code, with a search for lower electronic states, 9 runs (64 to 86 atoms): 292 to 868 s each on 16 vCPUs (AMD EPYC, Intel Xeon).", "r²SCAN+rVV10 relaxation of a molecule in our DFT code, with the learned potential PET-MAD choosing the steps (22 atoms): 38 s on 8 vCPUs (AMD EPYC).", "r²SCAN+rVV10 single point of a molecule in our DFT code, with a search for lower electronic states (22 atoms): 36 s on 8 vCPUs (AMD EPYC).", "search for the step's paths with the learned potential PET-OMat and D3(BJ), 2 runs (86 atoms): 1,097 to 2,136 s each on 16 vCPUs (AMD EPYC).", "r²SCAN+rVV10 search for saddles and their ends in our DFT code, with the learned potential PET-OMat choosing the steps, 2 runs (86 atoms): 20,219 to 54,203 s each on 16 vCPUs (AMD EPYC).", "rev-vdW-DF2 single point in our DFT code, with a search for lower electronic states, 4 runs (64 to 86 atoms): 133 to 360 s each on 16 vCPUs (AMD EPYC).", "optB88-vdW single point in our DFT code, with a search for lower electronic states, 4 runs (64 to 86 atoms): 136 to 471 s each on 16 vCPUs (AMD EPYC, Intel Xeon).", "RPBE single point in our DFT code, with a search for lower electronic states, 4 runs (64 to 86 atoms): 131 to 256 s each on 16 vCPUs (AMD EPYC, Intel Xeon).", "rev-vdW-DF2 single point of a molecule in our DFT code, with a search for lower electronic states (22 atoms): 27 s on 8 vCPUs (AMD EPYC).", "optB88-vdW single point of a molecule in our DFT code, with a search for lower electronic states (22 atoms): 24 s on 8 vCPUs (AMD EPYC).", "RPBE single point of a molecule in our DFT code, with a search for lower electronic states (22 atoms): 15 s on 8 vCPUs (AMD EPYC).", "rev-vdW-DF2 single points on 3 structures in our DFT code, with a search for lower electronic states (86 atoms): 813 s on 16 vCPUs (AMD EPYC).", "optB88-vdW single points on 3 structures in our DFT code, with a search for lower electronic states (86 atoms): 796 s on 16 vCPUs (AMD EPYC).", "RPBE single points on 3 structures in our DFT code, with a search for lower electronic states (86 atoms): 741 s on 16 vCPUs (AMD EPYC).", "search for the lowest product with the learned potential PET-OMat and D3(BJ) (86 atoms): 341 s on 16 vCPUs (AMD EPYC).", "r²SCAN+rVV10 search near a path's top in our DFT code, with the learned potential PET-OMat choosing the steps, 2 runs (86 atoms): 1,847 to 2,713 s each on 16 vCPUs (AMD EPYC).", "r²SCAN+rVV10 search near a path's top in our DFT code, with the learned potential PET-OMat choosing the steps (86 atoms): 78 s on one H200.", "r²SCAN+rVV10 force constants by finite differences in our DFT code, 6 runs (86 atoms): 3,511 to 5,670 s each on 16 vCPUs (AMD EPYC, Intel Xeon).", "r²SCAN+rVV10 force constants by finite differences in our DFT code (22 atoms): 1,002 s on 8 vCPUs (AMD EPYC)."]}